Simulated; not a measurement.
{"formula": "K2LiTiAs2", "space_group": "Ibam", "property": "effective masses", "method": {"name": "r²SCAN+rVV10 without spin–orbit coupling or phonons, as the bare bands' conductivity masses, averaged over each edge's carriers at 300 K", "program": "The DFT code and BoltzTraP2 26.3.1", "known_error": "We have no test on magnets or on bands as narrow as its holes', whose masses depend strongly on the functional, and whose real carriers often hop as small polarons."}, "notes": ["A carrier's mass is the harmonic mean over directions.", "The distance to the next band is the least at one k-point, among the states within 0.1 eV of the edge.", "The masses are averaged over magnetic domains.", "The moments are held in their order, which a real crystal may have lost at 300 K. Another order, even of nearly the same energy, can halve or double a heavy mass.", "Values are capped at 50 mₑ. A heavier mass is only rough, and the interpolation's noise can make it far too light.", "The remaining notes are on the crystal's structure and ground state.", "Without a U, the gap in r²SCAN+rVV10 of a compound with moments on an open d shell can be several times too narrow.", "r²SCAN+rVV10 can choose the wrong magnetic order, or give one to a crystal that really has none."], "caution": "Some of these results are doubtful; see the notes after them.", "structure": {"cell": {"a": 6.416, "b": 14.919, "c": 6.313}, "sites": [["K", "8j", 0.2194, 0.1774, 0], ["Li", "4a", 0, 0, 0.25], ["Ti", "4b", 0.5, 0, 0.25], ["As", "8j", 0.2282, 0.4084, 0]], "relaxed_in": "r²SCAN+rVV10", "starting_structure": "a calculated one, made by putting other elements into a structure from the Materials Project or the Crystallography Open Database and relaxing it with the learned potential PET-OMat"}, "values": {"electron_mass_mₑ": 1.5, "electron_masses_by_direction_mₑ": {"along c": 0.52, "along b": "over 50", "along a": "over 50"}, "electron_density_of_states_mass_mₑ": 4.0, "effective_density_of_conduction_states_at_300_K_per_cm3": 2e+20, "distance_to_the_next_conduction_band_of_its_spin_eV": 0.3, "hole_mass_mₑ": 9.1, "hole_masses_by_direction_mₑ": {"along c": 3.7, "along b": 21, "along a": "over 50"}, "hole_density_of_states_mass_mₑ": 12, "effective_density_of_valence_states_at_300_K_per_cm3": 1e+21, "distance_to_the_next_valence_band_of_its_spin_eV": 0.0}, "ground_state": {"method": "r²SCAN+rVV10", "program": "dft", "energy_above_hull_meV_per_atom": 0, "magnetic_order": "antiferromagnetic"}, "notes_on_the_results": {"notes": ["Electrons: 0.52 mₑ along c, 64 along b and 150 along a, with a harmonic mean of 1.53. Their density-of-states mass, with all bands and valleys, is 4.02 mₑ. At the edge's own wavevector, the next band of its spin lies 0.40 eV higher. Among the states within 0.1 eV of the edge, that vertical distance falls to about 0.30 eV.", "Holes: 3.71 mₑ along c, 21.0 along b and 71 along a, with a harmonic mean of 9.06. Their density-of-states mass, with all bands and valleys, is 11.7 mₑ. At the edge's own wavevector, the next band of its spin lies 0.09 eV lower. Among the states within 0.1 eV of the edge, that vertical distance falls to zero.", "The gap of these bands, 0.76 eV, is well under HSE06's, 1.68, but HSE06 can overstate the gaps of such compounds, so either may be the nearer.", "The magnetic cell is twice as large as the crystal's primitive cell. That folds the bands, so the next band can be the same one, brought from another wavevector."]}, "run_times": {"this_property": ["r²SCAN+rVV10 single point with band energies, 6 runs (24 atoms, 64 k-points, spin-polarised): from 37 s (bands at 1 k-point) to 5.4 min (bands at 320 k-points) on 16 vCPUs, summing to 15 min.", "BoltzTraP2, band interpolation and Boltzmann transport (24 atoms, 10 bands, 513 irreducible k-points): 4 s on 4 vCPUs (AMD EPYC).", "Together these used 4.1 vCPU-hours."]}}